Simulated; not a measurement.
{"formula": "C14H12Cl4Sn", "space_group": "C2/c", "property": "Bader charges", "method": {"name": "r²SCAN+rVV10, with Bader's analysis of the density", "program": "our DFT code", "known_error": "In our tests on over 100 crystals, our DFT code's and VASP's mean charges of an element differed by 0.01 e in the median, and by about 0.3 e at most, in perchlorates, where our DFT code's match a calculation with all the electrons."}, "notes": ["Sites are numbered by element in the order of the structure's list, and are given only where an element's atoms differ by 0.05 e or more.", "A Bader charge is not an oxidation state: in a salt it's usually smaller, and in an alloy it also counts how the atoms share the space.", "Our own script averages the atoms' charges, and gives any maximum of the density on a bond between two like atoms of a non-metal or metalloid to those atoms.", "The values leave out spin–orbit coupling.", "The remaining notes are on the crystal's structure and ground state.", "In a crystal of molecules, the gap in r²SCAN+rVV10 was typically 35 to 45% narrower than by G₀W₀ in our tests."], "structure": {"cell": {"a": 26.103, "b": 4.684, "c": 13.264, "beta": 112.88}, "sites": [["Sn", "4e", 0, 0.0186, 0.25], ["C", "8f", 0.0712, 0.144, 0.7217], ["C", "8f", 0.1122, 0.2291, 0.141], ["C", "8f", 0.1132, 0.0787, 0.233], ["C", "8f", 0.1516, 0.4356, 0.1485], ["C", "8f", 0.1559, 0.1464, 0.3333], ["C", "8f", 0.1934, 0.4984, 0.2495], ["C", "8f", 0.1956, 0.3528, 0.3424], ["H", "8f", 0.0523, 0.225, 0.6383], ["H", "8f", 0.0796, 0.1795, 0.0623], ["H", "8f", 0.0869, 0.3211, 0.7787], ["H", "8f", 0.1493, 0.4497, 0.5759], ["H", "8f", 0.2242, 0.3392, 0.7567], ["H", "8f", 0.2278, 0.4, 0.4215], ["Cl", "8f", 0.0349, 0.3565, 0.3977], ["Cl", "8f", 0.1604, 0.0351, 0.9509]], "relaxed_in": "r²SCAN+rVV10", "starting_structure": "a measured one from the Crystallography Open Database"}, "values": {"mean_charges_e": {"Sn": 1.69, "C": -0.06, "H": 0.08, "Cl": -0.45}, "charges_of_unlike_sites_e": {"C1": -0.36, "C2": -0.03, "C3": 0.02, "C4": -0.03, "C5": 0.02, "C6": -0.03, "C7": 0.01, "Cl1": -0.64, "Cl2": -0.26}, "mean_basin_volumes_Å3": {"Sn": 17.8, "C": 10.6, "H": 6.4, "Cl": 30.9}}, "ground_state": {"method": "r²SCAN+rVV10", "program": "our DFT code", "energy_above_hull_meV_per_atom": 167, "magnetic_order": "none"}, "run_times": {"this_property": ["Our DFT code, r²SCAN+rVV10 single point with Bader charges (62 atoms, 60 k-points): 19 s on 16 vCPUs (AMD EPYC)."]}}